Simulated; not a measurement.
{"step": "Hf(NH2)(HI)I* → Hf(NH2)I* + HI*", "face": "HfN(100)", "about": "Part of a network of reactions for the thermal atomic layer deposition of HfN on itself. The slab was cut from the crystal at rev-vdW-DF2's lattice (a = 4.529 Å), and is 6.9 Å thick, with its lowest 50% of atoms held and Hf and N outermost. In rev-vdW-DF2 it had the lowest surface energy of 6 endings with the film's own formula, of 6 low-index faces that aren't polar, each in its smallest cell. In rev-vdW-DF2's tests of this slab with Cl, CO and an adatom, a finer k-mesh than the energies' moved an energy of adsorption by up to 0.02 eV (1.1%), a wider cell (where the site was the same) by 0.01 eV (0.6%), and more held layers by 0.07 eV (3.0%), where the percentages are of those energies' mean size. Its low work function can bring the program's warning of density in the vacuum, but 7.5 Å more vacuum moved the energies of NH₃, NH₂ and Br by at most 0.001 eV (0.1% of their binding). Vibrations are taken on a rigid slab, so by the reduced mass the stretch of a bond to one of its N, other than H's, can be a quarter or more too low.", "method": "Plane-wave PAW DFT in our DFT code. rev-vdW-DF2 made the structures and vibrations, from starts that learned potentials proposed, and r²SCAN+rVV10, optB88-vdW and RPBE are single points on those structures. optB88-vdW is close kin to rev-vdW-DF2, so their agreement shows little, and RPBE has no dispersion, so it binds large fragments too weakly. A star marks what is adsorbed. Each fragment is alone in its cell on a clean face, where a film that grows is crowded and rough. Energies are electronic, with no zero-point energy unless they say so. The slab is Hf40N40, with its lowest 40 atoms held, in a cell of 1.03 nm² by 25 Å, with a dipole correction. Its k-mesh is 2×2 shifted for structures and 3×3 for energies, which are extrapolated from a Gaussian smearing of 0.2 eV. Each energy had a search for lower electronic states. rev-vdW-DF2's also tested for a magnet, and the other methods have spin only where it found one. Reactants and products are each at their lowest found, and apart, from runs that aren't among those timed here.", "search": "The learned potential PET-MAD began 36 scans and 80 guesses with the bonds half made, and refined the lowest.", "known_errors": ["Against 9 binding energies of H, O and small molecules on Ru, Rh and Ir, derived from measurements, the mean absolute error was 0.33 eV (29% of the mean size) in rev-vdW-DF2, 0.49 (43%) in r²SCAN+rVV10, 0.33 (29%) in optB88-vdW and 0.29 (25%) in RPBE. In rev-vdW-DF2, all of them were too strong. RPBE's error is mostly that of NH₃ and two alkanes, which it binds too weakly or not at all. In rev-vdW-DF2, 7 differences between them of over 0.2 eV (0.61 on average) were 25% off, and 100% had the right sign. So rev-vdW-DF2 missed our pass mark (0.2 eV and 25%, with differences under 50% off and 85% right in sign). Trends between faces are barely tested. No measured case had a halogen, a precursor or a large ligand, or was on Mo or a compound.", "In all 26 whole reactions that were checked against tabulated enthalpies (of metal halides, carbonyls and RuO₄), all four methods put the way from the gaseous precursor to the film too far uphill, by a mean 1.6 to 1.9 eV a molecule (47% to 57% of the mean size). Their spread doesn't show this error, and how it's shared among the steps is unknown.", "A random 162 steps were searched again on PET-MAD alone, about three times as hard and from another seed. In rev-vdW-DF2 its top was over 0.1 eV lower (about 14% of a typical barrier) in 24, and that much higher in 11. Only 10 of the lower ones were converged saddles that lead to the products, and those were at most 0.5 eV lower.", "As a test of the program alone, VASP made r²SCAN+rVV10 single points on the same structures for 1099 steps of smaller fragments without spin. Its barriers differed from our DFT code's by a mean 0.004 eV (0.6% of their mean size), and by at most 0.03."], "outcome": "Its barrier is unknown, which doesn't show that the step is slow. The search with the potential found no path from these reactants to these products.", "notes": ["HI* has no energy, as it relaxed to H* + I*."], "run_times": ["a search for a fragment's poses with the learned potential PET-MAD (87 atoms): 432 s on 16 vCPUs (AMD EPYC).", "a search for a step's saddles with the learned potential PET-MAD (87 atoms): 3,435 s on 16 vCPUs (Intel Xeon)."]}